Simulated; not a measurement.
{"formula": "Ag2CdSiSe4", "space_group": "I-42m", "property": "dielectric response", "method": {"name": "r²SCAN perturbation theory for the field, and r²SCAN+rVV10 finite displacements for the vibrations, at 0 K", "program": "dft"}, "notes": ["In our tests on crystals that have gaps under 1.5 eV and no Pb or Bi, the electronic permittivity was up to 40% off.", "The indices and the reflectance, at normal incidence, hold well below the gap and above the vibrations, and the polarisability is by Clausius and Mossotti's relation. A single permittivity is a mean over directions, and the single index and the reflectance follow from the mean electronic permittivity. The principal indices are listed lowest first, and the birefringence is their spread.", "Tensors have x along a and y in the plane of a and b, and a Born tensor is that of the atom at its site's listed position, with a row for each direction of the field.", "The listed frequencies are harmonic, at Γ and transverse, with each degenerate set given once. Stability away from Γ wasn't calculated.", "The static permittivity is for a cell that keeps its shape, so it leaves out any part from a piezoelectric strain.", "The remaining notes are on the crystal's structure and ground state.", "Another structure of this formula, one from our own calculations in space group I-4, lies 12 meV per atom below the crystal.", "r²SCAN+rVV10 puts Cu's and Ag's filled d levels too high, so such a compound's gap is typically 0.6 to 1.1 eV too narrow, and can close."], "caution": "Some of these results are doubtful; see the notes after them.", "structure": {"cell": {"a": 5.805, "c": 12.01}, "sites": [["Ag", "4d", 0, 0.5, 0.25], ["Cd", "2a", 0, 0, 0], ["Si", "2b", 0, 0, 0.5], ["Se", "8i", 0.2217, 0.2217, 0.3846]], "relaxed_in": "r²SCAN+rVV10", "starting_structure": "a calculated one, made by putting other elements into a structure from the Materials Project or the Crystallography Open Database and relaxing it with the learned potential PET-OMat"}, "values": {"static_permittivity": 10.2, "electronic_permittivity": 7.22, "ionic_permittivity": 2.96, "refractive_index": 2.69, "principal_refractive_indices": [2.68, 2.68, 2.698], "birefringence": 0.018, "reflectance_below_the_gap": 0.209, "electronic_polarisability_Å3_per_formula_unit": 32.6, "static_permittivity_tensor": [[10.7, 0, 0], [0, 10.7, 0], [0, 0, 9.1]], "electronic_permittivity_tensor": [[7.18, 0, 0], [0, 7.18, 0], [0, 0, 7.28]], "born_charges_e": [{"site": "Ag", "mean": 1.18, "tensor": [[1.12, -0.08, 0], [0.08, 1.12, 0], [0, 0, 1.3]]}, {"site": "Cd", "mean": 2.37, "tensor": [[2.77, 0, 0], [0, 2.77, 0], [0, 0, 1.56]]}, {"site": "Si", "mean": 2.72, "tensor": [[2.77, 0, 0], [0, 2.77, 0], [0, 0, 2.61]]}, {"site": "Se", "mean": -1.86, "tensor": [[-1.95, -0.78, 0.4], [-0.78, -1.95, 0.4], [0.33, 0.33, -1.69]]}], "infrared_active_frequencies_cm-1": [22, 59, 69, 128, 130, 167, 174, 189, 381, 412], "permittivity_that_each_adds": [0.15, 0.17, 0.05, 1.28, 0.34, 0.05, 0.25, 0.04, 0.45, 0.17], "other_optical_frequencies_cm-1": [37, 150, 171, 190, 220], "highest_polar_longitudinal_frequency_cm-1": 427}, "ground_state": {"method": "r²SCAN+rVV10", "program": "dft", "energy_above_hull_meV_per_atom": 30, "magnetic_order": "none"}, "notes_on_the_results": {"notes": ["The least direct gap is only 0.85 eV in r²SCAN, whose gaps are usually too narrow, so the electronic permittivity and the figures that follow from it may be too large. In our tests r²SCAN's ε∞ was 7% above measurement in GaAs, but 29% in Cu₂O, whose band edge has d states.", "Of the 2.96 that the ions add to the mean permittivity, 1.28 comes from the vibration at 128 cm⁻¹ (kinetic energy 42% Se, 30% Ag and 24% Cd), 0.45 from that at 381 cm⁻¹ (83% Si and 16% Se) and 0.34 from that at 130 cm⁻¹ (60% Ag and 36% Se). The lowest vibration that adds 0.1 or more is at 22 cm⁻¹ (37% Ag, 33% Cd and 30% Se), and adds 0.15. The polar vibrations' mean frequency, weighted by what each adds and taken over inverse squares, is 79 cm⁻¹.", "The lowest optical vibration's kinetic energy is 37% Ag, 33% Cd and 30% Se, and the highest one's 84% Si and 16% Se."], "on_the_method": {"known_error": "In our tests against measurements, in r²SCAN, electronic permittivities over 5, in transition metals' compounds, were typically 16% too high (12 crystals), and static ones under 20 in those compounds were 13% off (10, mostly measured at room temperature)."}}, "run_times": {"this_property": ["r²SCAN+rVV10 finite-difference Γ-point phonons with their ground state (8 atoms, 147 k-points): 78 s on 16 vCPUs (AMD EPYC).", "r²SCAN DFPT permittivity and Born charges with their ground state (8 atoms, 147 k-points, 8×8×8 k-mesh for the density and further k-points of its own for the field's response): 89 s on 16 vCPUs (AMD EPYC).", "Together these used 45 vCPU-minutes."]}}